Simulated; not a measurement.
{"formula": "LiZn2Mn3O8", "space_group": "C2/m", "property": "orbital make-up of the electronic states", "method": {"name": "r²SCAN+U (U = 1.7 eV on Mn), with Löwdin's projections of the states", "program": "our DFT code", "known_error": "In our tests on eleven compounds of Cr to Ni, VASP's U, which acts on other orbitals than our DFT code's, gave the d states 1 to 9 points more of the valence edge, in one made the lowest empty state another band's, and moved the d states' centre up by up to 0.4 eV and the anion's p down by up to 0.6 in the five where those were compared, while another choice of orbitals often changes a share by 10 to 60% of itself."}, "notes": ["Our DFT code projects the states on free atoms' orbitals, made orthogonal by Löwdin's method, and our own script averages over energy, so counts and shares are approximate.", "A shell's centre is the mean energy of the middle 80% of its filled states, over all its element's atoms, and its marks are the means around their 10% and 90% points. Its count includes its share of the bonds, so a formally empty shell has one too.", "What a shell has below the lowest energy that is counted, as in the 2s bands of N, O and F, is left out, so its count can be short.", "In our tests against measurement (in arXiv:1505.05245 and arXiv:2007.11150), r²SCAN put the d states of Zn and Cd 1.6 to 3.2 eV too high.", "Energies are from the valence-band top, and states are counted down to −12 eV, or −17 for Zn 3d. A shell may have gaps between its marks, so its centre is a mean and needn't be a level. Weight in a distant band can pull a mark far out, and the centre too.", "The U lowers the filled states of the shell that it acts on and raises the empty ones, so these figures depend on its size.", "The shares of the highest filled and the lowest empty state are means over any states that are degenerate with them. Those within 0.3 eV can differ, since a flatter band nearby can outweigh that state.", "The rest of the states lies in shells that aren't named, such as most elements' outer s, or in no orbital, as between the atoms. Most metals' empty p shells aren't projected on, so their neighbours' counts and shares take in part of that weight.", "The remaining notes are on the crystal's structure and ground state.", "In our tests on oxides, the gap in r²SCAN with a U missed measured ones by 0.5 eV on average, and was about as often too wide as too narrow.", "r²SCAN+U can choose the wrong magnetic order, or give one to a crystal that really has none."], "caution": "The crystal's structure or ground state is in some doubt; see the notes after the results.", "structure": {"cell": {"a": 10.18, "b": 5.762, "c": 5.682, "beta": 122.61}, "sites": [["Li", "2a", 0, 0, 0], ["Zn", "4i", 0.3942, 0, 0.6302], ["Mn", "2c", 0, 0, 0.5], ["Mn", "4e", 0.25, 0.25, 0], ["O", "4i", 0.2457, 0, 0.2197], ["O", "4i", 0.2602, 0, 0.786], ["O", "8j", 0.0296, 0.2308, 0.7662]], "relaxed_in": "r²SCAN+U (U = 1.7 eV on Mn)", "starting_structure": "a guess, made by putting other elements into another crystal's structure, and relaxing or resizing it with learned potentials"}, "values": {"filled_shells": {"Zn 3d": {"electrons_per_atom": 9.9, "centre_eV": -5.57, "lower_mark_eV": -6.6, "upper_mark_eV": -3.3}, "Mn 3d": {"electrons_per_atom": 4.8, "centre_eV": -4.61, "lower_mark_eV": -6.9, "upper_mark_eV": -2.0}, "O 2p": {"electrons_per_atom": 5.1, "centre_eV": -3.93, "lower_mark_eV": -6.6, "upper_mark_eV": -1.6}}, "shares_within_0.3_eV_of_the_valence_band_top_percent": {"O 2p": 54, "Mn 3d": 40, "Zn 3d": 1, "the rest": 4}, "shares_within_0.3_eV_of_the_conduction_band_bottom_percent": {"Mn 3d": 55, "O 2p": 31, "Zn 3d": 1, "the rest": 14}, "shares_of_the_highest_filled_state_percent": {"O 2p": 58, "Mn 3d": 37, "Zn 3d": 2, "the rest": 3}, "shares_of_the_lowest_empty_state_percent": {"Mn 3d": 55, "O 2p": 21, "Zn 3d": 1, "the rest": 23}, "other_spins_edge_below_the_valence_band_top_eV": 1.2, "other_spins_edge_above_the_conduction_band_bottom_eV": 0.86, "top_and_bottom_have_opposite_spins": false}, "ground_state": {"method": "r²SCAN+U", "program": "our DFT code", "energy_above_hull_meV_per_atom": 6, "magnetic_order": "ferromagnetic", "kind_of_order_is_decided_in_this_method": false}, "notes_on_the_results": {"notes": ["The remaining notes are on the crystal's structure and ground state.", "The magnetic order is undecided, since the lowest states are too close to rank with confidence.", "The gap depends on the order: in r²SCAN+U and on the same k-points, another state, with opposed spins and no net moment, has a gap that is 0.54 eV wider.", "The electrons with a U may settle in several states, and this is the lowest that a search found in this cell."]}, "run_times": {"this_property": ["Our DFT code, r²SCAN+U single point with density of states (14 atoms, 294 k-points, 2,028-point k-mesh for the density of states, spin-polarised): 2.1 min on 16 vCPUs (Intel Xeon)."]}}